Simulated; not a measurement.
{"series": "Films of WB (space group I4_1/amd) with diffuse faces", "what_changes": "the face and the current's direction", "about": "These values are gathered from the members' own records, and the series may have further members that aren't given here. A pair of members is compared in the methods that have both. The methods disagree on it if two put it in opposite orders, each by more than any stated margin, and it's otherwise too close to tell if one is within that margin. Signs are counted likewise. A percentage is null where the mean size is within the margin. Agreement between methods doesn't show that they're right.", "quantities": [{"quantity": "the resistivity at 10 nm and 295 K, in µΩ cm", "methods_and_checks": ["Plane-wave PAW DFT, on perfect crystals, each at its functional's own 0 K lattice. Each film or square line is a flawless single crystal at 295 K, with the bulk's bands, and with walls that are assumed to scatter every electron diffusely. Grain boundaries, liners, surface states and confinement are left out, so the narrowest widths only show that model's limit. It's solved in the relaxation-time approximation, in which each state takes the transport time of the nearest patch of the Fermi surface in the bulk's full Boltzmann solution for scattering by phonons. A mean is over 192 evenly spread orientations, as for long grains in series. This model passed its lab check on elemental metals' films. With diffuse faces the main method differed from 16 measured rises in resistivity of thin single-crystal films, of 6 elemental metals and nearly all from one laboratory, by 39% on average (12 too low), where our limit for passing is 50%, and gave about half of the one magnet's. It differed from 12 less certain values by a factor of 1.5 on average. An earlier study of this model missed a stricter limit on more films. Lines are unchecked. No compound has a firm check. The indices count a conventional cell whose a, b and c are 3.13, 3.13 and 16.90 Å."], "members": [{"member": "(001), with the current along [100]", "r²SCAN": 16.8, "PBEsol": 17.2, "RPBE": 18.9, "r²SCAN with spin–orbit coupling": 18.0}, {"member": "(001), with the current at right angles to [100]", "r²SCAN": 16.8, "PBEsol": 17.2, "RPBE": 18.9, "r²SCAN with spin–orbit coupling": 18.0}, {"member": "(100), with the current along [010]", "r²SCAN": 18.8, "PBEsol": 19.2, "RPBE": 21.0, "r²SCAN with spin–orbit coupling": 20.4}, {"member": "(100), with the current at right angles to [010]", "r²SCAN": 26.2, "PBEsol": 26.3, "RPBE": 29.0, "r²SCAN with spin–orbit coupling": 28.7}, {"member": "(110), with the current along [1-10]", "r²SCAN": 16.5, "PBEsol": 16.9, "RPBE": 18.6, "r²SCAN with spin–orbit coupling": 17.8}, {"member": "(110), with the current at right angles to [1-10]", "r²SCAN": 25.8, "PBEsol": 25.9, "RPBE": 28.6, "r²SCAN with spin–orbit coupling": 28.2}, {"member": "(101), with the current along [010]", "r²SCAN": 18.8, "PBEsol": 19.2, "RPBE": 20.9, "r²SCAN with spin–orbit coupling": 20.3}, {"member": "(101), with the current at right angles to [010]", "r²SCAN": 25.9, "PBEsol": 26.1, "RPBE": 28.7, "r²SCAN with spin–orbit coupling": 28.5}, {"member": "(111), with the current along [1-10]", "r²SCAN": 16.6, "PBEsol": 17.0, "RPBE": 18.7, "r²SCAN with spin–orbit coupling": 17.8}, {"member": "(111), with the current at right angles to [1-10]", "r²SCAN": 25.7, "PBEsol": 25.8, "RPBE": 28.5, "r²SCAN with spin–orbit coupling": 28.1}], "agreement": {"margin": 0.2, "all methods": {"on_each_member's_sign": {"agree": 10, "disagree": 0}, "on_each_pair's_order": {"agree": 34, "disagree": 0, "too_close_to_tell": 11}}, "PBEsol against r²SCAN": {"on_each_member's_sign": {"agree": 10, "disagree": 0}, "on_each_pair's_order": {"agree": 36, "disagree": 0, "too_close_to_tell": 9}, "mean_difference": 0.29, "mean_absolute_difference_as_percent_of_the_mean_size": 1.4, "mean_absolute_difference_in_changes_between_members_as_percent_of_their_mean_size": 3.1}, "RPBE against r²SCAN": {"on_each_member's_sign": {"agree": 10, "disagree": 0}, "on_each_pair's_order": {"agree": 37, "disagree": 0, "too_close_to_tell": 8}, "mean_difference": 2.39, "mean_absolute_difference_as_percent_of_the_mean_size": 11.5, "mean_absolute_difference_in_changes_between_members_as_percent_of_their_mean_size": 7.5}, "r²SCAN with spin–orbit coupling against r²SCAN": {"on_each_member's_sign": {"agree": 10, "disagree": 0}, "on_each_pair's_order": {"agree": 34, "disagree": 0, "too_close_to_tell": 11}, "mean_difference": 1.79, "mean_absolute_difference_as_percent_of_the_mean_size": 8.6, "mean_absolute_difference_in_changes_between_members_as_percent_of_their_mean_size": 13.9}}}]}